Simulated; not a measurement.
{"formula": "Tl3Se2S", "space_group": "Immm", "property": "electric field gradients and quadrupole couplings", "method": {"name": "r²SCAN+rVV10", "program": "dft", "known_error": "In our tests on 74 crystals, 83 quadrupole couplings of various elements lay typically 10% from the measured ones, and within 25% four times in five, though small ones can be far off."}, "notes": ["The gradients are for atoms at rest. Vzz is the tensor's principal value of largest size. A coupling is the size of eQVzz/h, for the isotope's tabulated quadrupole moment Q (Stone, IAEA, INDC(NDS)-0833, 2021). A site's number counts its element's sites in the structure's order.", "Spin–orbit coupling is left out, which can move the gradients at and beside Tl. In our tests it moved some heavy elements' by next to nothing, and Bi's in Bi₂Se₃ by over half.", "We haven't compared a gradient at Tl1 and Tl2 with measurement, so the known error doesn't cover it."], "caution": "Some of these results are doubtful; see the notes after them.", "structure": {"cell": {"a": 4.102, "b": 6.126, "c": 12.341}, "sites": [["Tl", "2a", 0, 0, 0], ["Tl", "4i", 0, 0, 0.3402], ["Se", "4j", 0.5, 0, 0.1643], ["S", "2d", 0.5, 0, 0.5]], "relaxed_in": "r²SCAN+rVV10", "starting_structure": "a calculated one from the Alexandria database"}, "values": {"sites": {"Tl1": {"Vzz_1e21_V_per_m2": 20.6, "asymmetry": 0.08}, "Tl2": {"Vzz_1e21_V_per_m2": 6.26, "asymmetry": 0.13}, "Se": {"Vzz_1e21_V_per_m2": -12.8, "asymmetry": 0.03}, "S": {"Vzz_1e21_V_per_m2": -6.35, "asymmetry": 0.08, "Vzz_axis": "along b (towards a neighbouring Tl)", "isotope": "33S", "quadrupole_coupling_size_MHz": 10.7, "highest_NQR_line_MHz": 5.34}}}, "ground_state": {"method": "r²SCAN+rVV10", "program": "dft", "energy_above_hull_meV_per_atom": 30, "magnetic_order": "none"}, "notes_on_the_results": {"notes": ["By Löwdin's projections, S's p orbital along the axis of Vzz holds 1.61 electrons, and the two across it 1.45 each on average. These counts move charge from anions to cations, so they compare only between sites with like neighbours, and to about 0.03 electron. In our tests an imbalance of under 0.2 electron followed the gradient poorly.", "At Tl1, Tl2 and Se, a coarser mesh of k-points may change the gradient by up to a quarter, or by 0.04 × 10²¹ V/m² where it is small.", "The remaining notes are on the crystal's structure and ground state.", "The crystal's relaxation began in space group C2/c with 12 atoms in the primitive cell, and ended within 0.03 Å of the higher symmetry of space group Immm."]}, "run_times": {"this_property": ["r²SCAN+rVV10 single point with electric field gradients, 2 runs (6 atoms): 15 s (2,560 k-points) and 16 s (1,280 k-points) on 16 vCPUs (Intel Xeon).", "r²SCAN+rVV10 single point (6 atoms, 576 k-points): 44 s on 4 vCPUs (Intel Xeon).", "Together these used 11 vCPU-minutes."]}}